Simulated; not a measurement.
{"series": "Core levels of the products of the adsorption of the hydrogen halides on bare NiAl(110)", "what_changes": "the halogen", "about": "These values are gathered from the members' own records, and the series may have further members that aren't given here. A pair of members is compared in the methods that have both. The methods disagree on it if two put it in opposite orders, each by more than any stated margin, and it's otherwise too close to tell if one is within that margin. Signs are counted likewise. A percentage is null where the mean size is within the margin. Agreement between methods doesn't show that they're right.", "quantities": [{"quantity": "shift of the named atom's line from the free molecule's, in eV", "methods_and_checks": ["Plane-wave PAW DFT in VASP 6.6.1, as the difference of total energies with and without a core hole, corrected on a surface for the hole's periodic images. Each functional takes the same structure, which r²SCAN+rVV10 in our DFT code relaxed, mostly from a learned potential's proposal. Each element's binding energies are tied to one measured line, so the functionals' agreement on their size shows little, and it's their changes between members that test them. The runs have a frozen core, and on our test molecules r²SCAN's 2p shifts of Al, Si, P and S were on average 6 to 7% larger than all-electron PySCF's, by up to 0.6 eV, and some metals' were off by as large a share or more. A small shift whose initial- and final-state parts nearly cancel can be off by a larger one. A member with unlike atoms of an element gives the sort that its note names. Unless the quantity names an element, that atom can be of another element from one member to the next, as the one that binds comes first. Outside metals each face has its own zero, its vacuum level, so a change of binding energy between faces includes that of their potentials, and spectra wouldn't show it as it stands. Members can differ in their site and coverage, and their own records have the known errors."], "members": [{"member": "HBr", "note": "3d5/2 of Br, bonded to Al and 2 Ni of the surface; counted from free HBr's Br bonded to H; its sort is unchecked against measurements", "r²SCAN": -3.31, "RPBE": -3.45, "PBEsol": -3.25}, {"member": "HI", "note": "3d5/2 of I, bonded to 2 Ni and Al of the surface; counted from free HI's I bonded to H; its sort is unchecked against measurements", "r²SCAN": -2.88, "RPBE": -3.04, "PBEsol": -2.85}], "agreement": {"margin": 0.1, "all methods": {"on_each_member's_sign": {"agree": 2, "disagree": 0}, "on_each_pair's_order": {"agree": 1, "disagree": 0}}, "RPBE against r²SCAN": {"on_each_member's_sign": {"agree": 2, "disagree": 0}, "on_each_pair's_order": {"agree": 1, "disagree": 0}, "mean_difference": -0.15, "mean_absolute_difference_as_percent_of_the_mean_size": 4.8, "mean_absolute_difference_in_changes_between_members_as_percent_of_their_mean_size": 4.7}, "PBEsol against r²SCAN": {"on_each_member's_sign": {"agree": 2, "disagree": 0}, "on_each_pair's_order": {"agree": 1, "disagree": 0}, "mean_difference": 0.045, "mean_absolute_difference_as_percent_of_the_mean_size": 1.5, "mean_absolute_difference_in_changes_between_members_as_percent_of_their_mean_size": 7.0}}}, {"quantity": "shift from the substrate's own line, of a surface atom that the species has changed, in eV", "methods_and_checks": ["Plane-wave PAW DFT in VASP 6.6.1, as the difference of total energies with and without a core hole, corrected on a surface for the hole's periodic images. Each functional takes the same structure, which r²SCAN+rVV10 in our DFT code relaxed, mostly from a learned potential's proposal. Each element's binding energies are tied to one measured line, so the functionals' agreement on their size shows little, and it's their changes between members that test them. The runs have a frozen core, and on our test molecules r²SCAN's 2p shifts of Al, Si, P and S were on average 6 to 7% larger than all-electron PySCF's, by up to 0.6 eV, and some metals' were off by as large a share or more. A small shift whose initial- and final-state parts nearly cancel can be off by a larger one. A member with unlike atoms of an element gives the sort that its note names. Unless the quantity names an element, that atom can be of another element from one member to the next, as the one that binds comes first. Outside metals each face has its own zero, its vacuum level, so a change of binding energy between faces includes that of their potentials, and spectra wouldn't show it as it stands. Members can differ in their site and coverage, and their own records have the known errors."], "members": [{"member": "HBr", "note": "2p3/2 of surface Ni bonded to 6 Al and 4 Ni, and to Br of the species; its sort is unchecked against measurements", "r²SCAN": -0.36, "RPBE": -0.36, "PBEsol": -0.35}, {"member": "HI", "note": "2p3/2 of surface Ni bonded to 6 Al and 4 Ni, and to I of the species; its sort is unchecked against measurements", "r²SCAN": -0.26, "RPBE": -0.26, "PBEsol": -0.26}], "agreement": {"margin": 0.1, "all methods": {"on_each_member's_sign": {"agree": 2, "disagree": 0}, "on_each_pair's_order": {"agree": 0, "disagree": 0, "too_close_to_tell": 1}}, "RPBE against r²SCAN": {"on_each_member's_sign": {"agree": 2, "disagree": 0}, "on_each_pair's_order": {"agree": 0, "disagree": 0, "too_close_to_tell": 1}, "mean_difference": 0.0, "mean_absolute_difference_as_percent_of_the_mean_size": 0.0, "mean_absolute_difference_in_changes_between_members_as_percent_of_their_mean_size": null}, "PBEsol against r²SCAN": {"on_each_member's_sign": {"agree": 2, "disagree": 0}, "on_each_pair's_order": {"agree": 0, "disagree": 0, "too_close_to_tell": 1}, "mean_difference": 0.005, "mean_absolute_difference_as_percent_of_the_mean_size": 1.6, "mean_absolute_difference_in_changes_between_members_as_percent_of_their_mean_size": null}}}]}